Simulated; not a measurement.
{"formula": "In5Bi3", "space_group": "I4/mcm", "property": "electric field gradients and quadrupole couplings", "method": {"name": "r²SCAN+rVV10", "program": "dft", "known_error": "In our tests on 74 crystals, 83 quadrupole couplings of various elements lay typically 10% from the measured ones, and within 25% four times in five, though small ones can be far off."}, "notes": ["The gradients are for atoms at rest. Vzz is the tensor's principal value of largest size. A coupling is the size of eQVzz/h, for the isotope's tabulated quadrupole moment Q (Stone, IAEA, INDC(NDS)-0833, 2021, and for Bi arXiv:2503.19488). A site's number counts its element's sites in the structure's order. The gradients are calculated with harder PAW data than usual, which can change the gradients at elements other than Bi by about a tenth.", "Spin–orbit coupling is left out, which can move the gradients at and beside In and Bi. In our tests it moved some heavy elements' by next to nothing, and Bi's in Bi₂Se₃ by over half."], "caution": "Some of these results are doubtful; see the notes after them.", "values": {"sites": {"In1": {"Vzz_1e21_V_per_m2": -2.02, "asymmetry": 0.0, "isotope": "115In", "quadrupole_coupling_size_MHz": 37.7, "highest_NQR_line_MHz": 6.28}, "In2": {"Vzz_1e21_V_per_m2": -3.12, "asymmetry": 0.27, "isotope": "115In", "quadrupole_coupling_size_MHz": 58.3, "highest_NQR_line_MHz": 9.66}, "Bi1": {"Vzz_1e21_V_per_m2": -28.4, "asymmetry": 0.0, "Vzz_axis": "along c (towards a neighbouring In)", "isotope": "209Bi", "quadrupole_coupling_size_MHz": 290, "highest_NQR_line_MHz": 48.4}, "Bi2": {"Vzz_1e21_V_per_m2": 17.3, "asymmetry": 0.32, "Vzz_axis": "at right angles to c", "isotope": "209Bi", "quadrupole_coupling_size_MHz": 177, "highest_NQR_line_MHz": 29.2}}}, "structure": {"cell": {"a": 8.425, "c": 12.701}, "sites": [["In", "4c", 0, 0, 0], ["In", "16l", 0.1449, 0.6449, 0.1662], ["Bi", "4a", 0, 0, 0.25], ["Bi", "8h", 0.3455, 0.8455, 0]], "relaxed_in": "r²SCAN+rVV10", "starting_structure": "a calculated one from the Materials Project"}, "ground_state": {"method": "r²SCAN+rVV10", "program": "dft", "energy_above_hull_meV_per_atom": 54, "magnetic_order": "none"}, "notes_on_the_results": {"notes": ["By Löwdin's projections, Bi1's p orbital along the axis of Vzz holds 1.09 electrons, and the two across it 0.99 each on average; Bi2's p orbital along the axis of Vzz holds 1.02 electrons, and the two across it 1.09 each on average. These counts move charge from anions to cations, so they compare only between sites with like neighbours, and to about 0.03 electron. In our tests an imbalance of under 0.2 electron followed the gradient poorly.", "At In1 and In2, a coarser mesh of k-points may change the gradient by up to a quarter, or by 0.04 × 10²¹ V/m² where it is small."]}, "run_times": {"this_property": ["r²SCAN+rVV10 single point with electric field gradients, 2 runs (16 atoms, 800 eV cutoff): 37 s (200 k-points) and 56 s (432 k-points) on 16 vCPUs.", "r²SCAN+rVV10 single point (16 atoms, 200 k-points): 15 s on 16 vCPUs (AMD EPYC).", "Together these used 29 vCPU-minutes."]}}